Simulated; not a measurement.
{"subject": "Diffusion of one Al adatom on Pt(111) under 1.5% of biaxial compression", "series": ["Adatoms on Pt(111) under 1.5% of biaxial compression, in which the adatom changes", "Al adatoms on Pt(111), under strain, in which the biaxial strain changes"], "substrate": "The cell has Pt₆₄ and one adatom, in 10.94 × 10.94 Å at 60°, and is 22.3 Å high. It was cut from the fcc crystal (a = 3.926 Å in r²SCAN+rVV10), with close-packed rows along x, and its lowest 32 atoms are held. The clean slab was relaxed in each semilocal method, also from one random shake, which found nothing lower by over 0.02 eV. No other reconstruction was tried, whatever the real face does.", "method": {"r²SCAN+rVV10": "Plane-wave PAW in the DFT code, with a cutoff of 570 eV (the middle of a smooth one), 3 × 3 k-points centred on Γ, Gaussian smearing of 0.15 eV extrapolated to zero, and a dipole correction. Sites and saddles were run without spin, unless a test of each found a lower magnetic state. Each site and saddle is converged to 0.03 eV/Å on DFT's own forces, and each saddle's DFT curvature along its path is negative or nearly zero, unless a doubt says otherwise. Forces had an SCF tolerance of 1e-6 eV an atom, which is looser than the default. Each energy had the default, and the program's search for lower electronic states.", "PBEsol": "Converged in the same way at its own lattice constant (-0.2%), with a cutoff of 420 eV. Its points began at r²SCAN+rVV10's, and it had no search of its own for other sites or paths.", "RPBE": "Converged in the same way at its own lattice constant (+1.7%), with a cutoff of 420 eV. Its points began at r²SCAN+rVV10's, and it had no search of its own for other sites or paths.", "search": "The learned potential PET-MAD-S v1.6.0, corrected to this case's 13 r²SCAN+rVV10 points, proposed the structures. From 6 unlike places it found 2 sites and traced 1 path between sites, and 4 exchanges with one surface atom, of which DFT followed the lowest if it came within about 0.6 eV of the hops. Every energy here is DFT's, but which sites a saddle joins, and the stability of each point in other directions, rest on that corrected potential. An exchange that DFT didn't follow can still end far below the adatom's lowest site.", "left_out": "The energies have no zero-point or thermal part, and no spin–orbit coupling. The cell is neutral, and the surface has no defects but those named."}, "known_errors": ["No measurement on a strained, capped, alloyed or partly covered metal was compared. Against 87 measured barriers on flat faces, mostly of metals, r²SCAN+rVV10's median error is 26% (0.08 eV), more often too high than too low, which misses our mark of 20%. Between cases that share an adatom or a substrate and differ by over 0.1 eV, it has the right order in 169 of 186 pairs, with a mean error of 47% of the mean difference. The measurements have errors too, and those of different laboratories sometimes differ severalfold. On the 67 that all three have, the median errors are 25% in r²SCAN+rVV10, 26% in PBEsol and 19% in RPBE.", "Against 26 measured adsorption energies of metal atoms, nearly all on metals, r²SCAN+rVV10's median error is 26% (0.53 eV; always guessing the measured median gives 15%), and it binds too strongly in 21. That misses our mark of 10%.", "A harder search from other starts, begun on another potential, was made for 24 random cases of this sort. It changed none of 31 barriers by over 0.03 eV, and 2 more had a value in only one of the searches. Rearranged structures are only met by chance, and it met one over 0.1 eV below the usual search's lowest in 1 of those cases. In one its lowest site was 1.6 eV (20%) higher.", "In 15 random cases on flat metals, two more layers with a finer k-mesh and more vacuum changed barriers by a mean of 0.01 eV (2% of their mean size) and at most 0.03 eV, and adsorption energies by a mean of 0.04 eV (1% or less of their mean size) and at most 0.14 eV. In 1 case the larger cell gave no barrier. In one more the two cells' lowest sites were unlike structures, 2.8 eV apart.", "In 11 random cases on flat metals, a wider cell changed barriers by a mean of 0.01 eV (3% of their mean size) and at most 0.07 eV, and adsorption energies by a mean of 0.04 eV (1% of their mean size) and at most 0.11 eV. In one more the two cells' lowest sites were unlike structures, 1.1 eV apart."], "meanings": "An adsorption energy is from the clean slab and the free atom, and is negative where the atom binds. A barrier for hopping is the highest saddle on the lowest route that was found from the adatom's lowest site to a copy of it, less that site's energy. A structure counts as rearranged, and not as a site, if an atom of the slab has left its place, or if the adatom lies over 2 Å below where it would touch the slab from above (by covalent radii).", "doubts": ["Some of these results are doubtful; see the notes after them."], "energies_eV": {"barrier for hopping, in the easiest direction": {"r²SCAN+rVV10": 0.248, "PBEsol": 0.224, "RPBE": 0.214}, "adsorption energy": {"r²SCAN+rVV10": -5.215, "PBEsol": -5.115, "RPBE": -4.363}}, "agreement_between_methods": ["The barrier for hopping spans 0.034 eV among these 3 methods, or 15% of their mean size.", "The adsorption energy spans 0.852 eV among these 3 methods, or 17% of their mean size.", "They agree on the sign of each energy that more than one of them gives."], "rates_per_second": {"about": "At 25, 100, 250 and 400 °C, for crossing one copy of that saddle from the site that its barrier counts from, by transition-state theory with no tunnelling or recrossing. Every method takes r²SCAN+rVV10's prefactors, which treat the adatom alone, on a held slab, as a quantum harmonic oscillator. The prefactors haven't been checked against measurements, and an error of 0.1 eV in a barrier changes a rate 49-fold at 25 °C and 5.6-fold at 400 °C.", "hopping, in the easiest direction": {"prefactor": "4.7e12, 4.7e12, 4.7e12, 4.7e12 (from vibrations of 6.0, 6.0 and 9.8 THz at the site, and 7.8 and 9.8 THz across the saddle)", "r²SCAN+rVV10": "3.0e8, 2.1e9, 1.9e10, 6.5e10", "PBEsol": "7.7e8, 4.4e9, 3.2e10, 9.8e10", "RPBE": "1.1e9, 6.0e9, 4.0e10, 1.2e11", "fastest_over_slowest": "3.8, 2.9, 2.1, 1.8"}}, "routes_in_r²SCAN+rVV10": {"barrier for hopping, in the easiest direction": "Routes of this height span the whole plane. On the corrected potential one of them has 2 moves, of 1.6 and 1.6 Å, and advances by (-1.4, 2.4) Å."}, "sites_and_saddles_in_r²SCAN+rVV10": {"lowest site": {"place": "an hcp hollow (above an atom of the second layer)", "nearest_neighbours_A": "3 Pt at 2.40", "height_over_the_clean_slab's_outermost_atom_A": 1.84, "most_displaced_atom_of_the_slab": "Pt, by 0.11 Å", "adatom's_Bader_charge_e": 1.52, "adatom's_Hirshfeld_moment_muB": 0.0, "change_in_the_work_function_eV": -0.58, "atoms_around_the_adatom_A": "Al 0.00 0.00 0.00; Pt 1.41 0.82 -1.75; Pt 0.00 -1.63 -1.75; Pt -1.42 0.82 -1.75; Pt 2.75 -1.59 -1.84; Pt 0.00 3.18 -1.84; Pt -2.75 -1.59 -1.84; Pt 0.00 0.00 -4.13"}, "saddle of the hop": {"energy_over_the_lowest_site_eV": 0.248, "place": "a bridge", "nearest_neighbours_A": "2 Pt at 2.34", "height_over_the_clean_slab's_outermost_atom_A": 1.84, "most_displaced_atom_of_the_slab": "Pt, by 0.16 Å", "adatom's_Bader_charge_e": 1.43, "adatom's_Hirshfeld_moment_muB": 0.0, "change_in_the_work_function_eV": -0.54, "adatom's_rough_share_of_the_motion_along_the_path": 0.88, "atoms_around_the_adatom_A": "Al 0.00 0.00 0.00; Pt 1.47 0.00 -1.83; Pt -1.47 0.00 -1.82; Pt 0.00 2.32 -1.69; Pt 0.00 -2.35 -1.72; Pt 2.76 2.38 -1.85; Pt -2.76 2.38 -1.85; Pt 2.75 -2.40 -1.86; Pt -2.75 -2.40 -1.86"}, "other site 1": {"energy_over_the_lowest_site_eV": 0.024, "place": "an fcc hollow (above no atom of the second layer)", "nearest_neighbours_A": "3 Pt at 2.40", "height_over_the_clean_slab's_outermost_atom_A": 1.88, "most_displaced_atom_of_the_slab": "Pt, by 0.12 Å", "adatom's_Bader_charge_e": 1.51, "adatom's_Hirshfeld_moment_muB": 0.0, "change_in_the_work_function_eV": -0.57, "atoms_around_the_adatom_A": "Al 0.00 0.00 0.00; Pt 0.00 1.62 -1.77; Pt 1.40 -0.81 -1.77; Pt -1.41 -0.81 -1.77; Pt 2.75 1.59 -1.87; Pt -2.75 1.59 -1.87; Pt 0.00 -3.18 -1.87"}}, "clean_surface": {"work_function_eV": {"r²SCAN+rVV10": 5.85, "PBEsol": 5.82, "RPBE": 5.57}, "top_layer's_d_band_centre_from_the_Fermi_level_eV": {"r²SCAN+rVV10": {"Pt": -2.41}}}, "free_atom": {"moment_muB": {"r²SCAN+rVV10": 1.0, "PBEsol": 1.0, "RPBE": 1.0}}, "notes_on_the_results": {"doubts": ["For the lowest site, saddle of the hop, other site 1 and clean slab, the program warned in r²SCAN+rVV10 that it couldn't rule out a lower magnetic state."]}, "run_times": ["r²SCAN+rVV10 relaxation of a bulk metal in the DFT code (1 atoms): 10 s on 8 vCPUs (AMD EPYC).", "r²SCAN+rVV10 relaxation of a clean slab (64 atoms): 1,061 s on 16 vCPUs (AMD EPYC).", "search for sites and paths on the learned potential PET-MAD-S v1.6.0 (65 atoms): 552 s on 8 vCPUs (Intel Xeon).", "r²SCAN+rVV10 single points that steer the search in the DFT code, 2 runs (65 atoms): 15 to 18 s each on one H100.", "search for sites and paths on the learned potential PET-MAD-S v1.6.0, corrected to the DFT points so far, 2 runs (65 atoms): 150 to 301 s each on 8 vCPUs (AMD EPYC, Intel Xeon).", "r²SCAN+rVV10 points that settle a minimum, and its search for lower states, in the DFT code, 2 runs (65 atoms): 99 to 133 s each on one H100.", "r²SCAN+rVV10 points that settle a saddle, and its search for lower states, in the DFT code (65 atoms): 107 s on one H100.", "r²SCAN+rVV10 single point of a clean slab, with the search for lower states, in the DFT code (64 atoms): 2,385 s on 16 vCPUs (Intel Xeon 6975P-C).", "r²SCAN+rVV10 states of a free atom in the DFT code (1 atoms): 332 s on 8 vCPUs (AMD EPYC).", "r²SCAN+rVV10 single points for the adatom's vibrations in the DFT code, 2 runs (65 atoms): 25 to 29 s each on one H100.", "PBEsol relaxation of a bulk metal in the DFT code (1 atoms): 7 s on 8 vCPUs (AMD EPYC).", "PBEsol relaxation of a clean slab, 2 runs (64 atoms): 53 to 374 s each on 16 vCPUs (AMD EPYC).", "PBEsol single point of a clean slab, with the search for lower states, in the DFT code (64 atoms): 192 s on 16 vCPUs (AMD EPYC).", "PBEsol states of a free atom in the DFT code (1 atoms): 65 s on 8 vCPUs (AMD EPYC).", "PBEsol points that settle a minimum, and its search for lower states, in the DFT code, 2 runs (65 atoms): 26 to 27 s each on one H100.", "PBEsol points that settle a saddle, and its search for lower states, in the DFT code (65 atoms): 32 s on one H100.", "RPBE relaxation of a bulk metal in the DFT code (1 atoms): 8 s on 8 vCPUs (AMD EPYC).", "RPBE relaxation of a clean slab, 2 runs (64 atoms): 25 to 368 s each on 16 vCPUs (AMD EPYC, Intel Xeon).", "RPBE single point of a clean slab, with the search for lower states, in the DFT code (64 atoms): 284 s on 16 vCPUs (Intel Xeon).", "RPBE states of a free atom in the DFT code (1 atoms): 41 s on 8 vCPUs (AMD EPYC).", "RPBE points that settle a minimum, and its search for lower states, in the DFT code, 2 runs (65 atoms): 26 to 29 s each on one H100.", "RPBE points that settle a saddle, and its search for lower states, in the DFT code (65 atoms): 34 s on one H100."]}